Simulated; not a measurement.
{"formula": "CaZnP", "space_group": "C2/m", "property": "band gap under pressure", "method": {"name": "r²SCAN, from cells of slightly less and more volume with the shape and atoms relaxed, at 0 K", "program": "our DFT code", "known_error": "In our tests of r²SCAN on nine mostly stiff crystals without moments, the gap's dE/d ln V was on average 1.0 eV from the measured one and its dE/dP 7 meV per GPa, though a soft crystal's error per GPa can be many times that."}, "caution": "Some of these results are doubtful; see the notes after them.", "values": {"gap_slope_with_pressure_meV_per_GPa": 8.2, "gap_slope_with_log_volume_eV": -0.51, "least_direct_gap_slope_with_log_volume_eV": 1.26, "hydrostatic_bulk_modulus_GPa": 62.0}, "structure": {"cell": {"a": 9.803, "b": 4.07, "c": 6.455, "beta": 100.68}, "sites": [["Ca", "4i", 0.1206, 0, 0.293], ["Zn", "4i", 0.3845, 0, 0.0663], ["P", "4i", 0.1757, 0, 0.7516]], "relaxed_in": "r²SCAN", "starting_structure": "a calculated one from the Open Quantum Materials Database"}, "ground_state": {"method": "r²SCAN", "program": "our DFT code", "energy_above_hull_meV_per_atom": 75, "band_gap_eV": 0.96, "magnetic_order": "none"}, "repeats": [{"of": "a calculation under pressure", "report": ["This is VASP's calculation of the response to pressure, in r²SCAN, after the crystal was relaxed again.", "Under pressure: with 2% less and more volume (steps of 0.02 in ln V), and the shape and atoms relaxed, the pressure changes by +1.28 and −1.19 GPa, which is a bulk modulus of 61.8 GPa.", "The r²SCAN gap changes by +9 meV when squeezed and by −12 meV when stretched, so dE/d ln V is −0.53 eV and dE/dP is 8.5 meV per GPa.", "The least direct gap changes by −27 meV when squeezed and by +24 meV when stretched, so its dE/d ln V is 1.27 eV and its dE/dP is −20.5 meV per GPa.", "To allow for noise, this repeat takes a kink 1.5 times as large as a first run would. It may leave a strained cell's shape less fully relaxed, and doesn't refine its search for the band edges."], "run_times": {"this_calculation": ["The learned potential PET-OMat, finite-difference Hessian to precondition DFT's relaxation, 4 runs (6 atoms): 7 to 9 s each on 4 vCPUs, summing to 33 s."]}}], "notes_on_the_results": {"notes": ["With 2% less and more volume (steps of 0.02 in ln V), and the shape and atoms relaxed, the pressure changes by +1.29 and −1.19 GPa, which is a bulk modulus of 62.0 GPa. Each 1% of volume changes a by 0.25%, b by 0.31% and c by 0.43%, and the angles too.", "The r²SCAN gap changes by +9 meV when squeezed and by −11 meV when stretched, so dE/d ln V is −0.51 eV and dE/dP is 8.2 meV per GPa.", "The least direct gap changes by −26 meV when squeezed and by +25 meV when stretched, so its dE/d ln V is 1.26 eV and its dE/dP is −20.3 meV per GPa.", "A slope of under 1 eV in the volume is within the method's error, so even its sign is unsure.", "The remaining notes are on the crystal's structure and ground state.", "At its size, the gap in r²SCAN is typically 20 to 40% too narrow, by our tests, and can be under half the real one."]}, "run_times": {"this_property": ["Our DFT code, r²SCAN relaxation in a fixed cell, 9 runs (6 atoms, 300 k-points): from 7 s (3 steps) to 10 s (4 steps) on 16 vCPUs (AMD EPYC), summing to 75 s.", "Our DFT code, r²SCAN single point with band energies, 3 runs (6 atoms, bands at 79 k-points): from 6 s (72 k-points) to 11 s (200 k-points) on 4 vCPUs (AMD EPYC), summing to 26 s.", "Together these used 22 vCPU-minutes."]}}